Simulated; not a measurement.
{"formula": "MnGe(SO4)3", "space_group": "R3c", "property": "orbital make-up of the electronic states", "method": {"name": "r²SCAN+U (U = 1.7 eV on Mn), with Löwdin's projections of the states", "program": "our DFT code", "known_error": "In our tests on eleven compounds of Cr to Ni, VASP's U, which acts on other orbitals than our DFT code's, gave the d states 1 to 9 points more of the valence edge, in one made the lowest empty state another band's, and moved the d states' centre up by up to 0.4 eV and the anion's p down by up to 0.6 in the five where those were compared, while another choice of orbitals often changes a share by 10 to 60% of itself."}, "notes": ["Our DFT code projects the states on free atoms' orbitals, made orthogonal by Löwdin's method, and our own script averages over energy, so counts and shares are approximate.", "A shell's centre is the mean energy of the middle 80% of its filled states, over all its element's atoms, and its marks are the means around their 10% and 90% points. Its count includes its share of the bonds, so a formally empty shell has one too.", "Energies are from the valence-band top, and states are counted down to −12 eV, or −17 for Ge 4s. A shell may have gaps between its marks, so its centre is a mean and needn't be a level. Weight in a distant band can pull a mark far out, and the centre too.", "The U lowers the filled states of the shell that it acts on and raises the empty ones, so these figures depend on its size.", "The shares of the highest filled and the lowest empty state are means over any states that are degenerate with them. Those within 0.3 eV can differ, since a flatter band nearby can outweigh that state.", "The rest of the states lies in shells that aren't named, such as most elements' outer s, or in no orbital, as between the atoms. Most metals' empty p shells aren't projected on, so their neighbours' counts and shares take in part of that weight.", "The remaining notes are on the crystal's structure and ground state.", "In our tests on oxides of divalent Mn or Ni, the gap in r²SCAN with a U was mostly too narrow, by up to 1.8 eV.", "r²SCAN+U can choose the wrong magnetic order, or give one to a crystal that really has none."], "caution": "Some of these results are doubtful; see the notes after them.", "structure": {"cell": {"a": 8.067, "c": 23.255}, "sites": [["Mn", "6a", 0, 0, 0.0098], ["Ge", "6a", 0, 0, 0.2081], ["S", "18b", 0.0663, 0.3634, 0.2811], ["O", "18b", 0.0547, 0.2596, 0.9682], ["O", "18b", 0.0674, 0.2236, 0.5722], ["O", "18b", 0.1068, 0.2137, 0.2575], ["O", "18b", 0.2281, 0.1023, 0.6646]], "relaxed_in": "r²SCAN+U (U = 1.7 eV on Mn)", "starting_structure": "a guess, made by putting other elements into another crystal's structure, and relaxing or resizing it with learned potentials"}, "values": {"filled_shells": {"Mn 3d": {"electrons_per_atom": 5.1, "centre_eV": -1.54, "lower_mark_eV": -4.8, "upper_mark_eV": 0.0}, "Ge 4s": {"electrons_per_atom": 0.6, "centre_eV": -11.45, "lower_mark_eV": -13.2, "upper_mark_eV": -5.3}, "Ge 4p": {"electrons_per_atom": 1.1, "centre_eV": -8.52, "lower_mark_eV": -11.1, "upper_mark_eV": -4.3}, "S 3p": {"electrons_per_atom": 1.2, "centre_eV": -7.22, "lower_mark_eV": -9.0, "upper_mark_eV": -4.0}, "O 2p": {"electrons_per_atom": 4.8, "centre_eV": -3.95, "lower_mark_eV": -8.2, "upper_mark_eV": -1.4}}, "shares_within_0.3_eV_of_the_valence_band_top_percent": {"Mn 3d": 55, "O 2p": 39, "S 3p": 1, "the rest": 4}, "shares_within_0.3_eV_of_the_conduction_band_bottom_percent": {"Ge 4s": 43, "O 2p": 15, "S 3p": 9, "the rest": 32}, "shares_of_the_highest_filled_state_percent": {"Mn 3d": 54, "O 2p": 41, "S 3p": 1, "the rest": 4}, "shares_of_the_lowest_empty_state_percent": {"Ge 4s": 44, "O 2p": 14, "S 3p": 9, "the rest": 33}}, "ground_state": {"method": "r²SCAN+U", "program": "our DFT code", "energy_above_hull_meV_per_atom": 0, "magnetic_order": "antiferromagnetic"}, "notes_on_the_results": {"notes": ["What a shell has below the lowest energy that is counted, as in the 2s bands of N, O and F, is left out, so its count can be short. That limit may run through a band here, so the marks and centres of Ge 4p may depend on it."]}, "run_times": {"this_property": ["Our DFT code, r²SCAN+U single point with density of states (34 atoms, 4×4×4 k-mesh, 9×9×9 k-mesh for the density of states, spin-polarised): 4.2 min on 16 vCPUs (AMD EPYC)."]}}